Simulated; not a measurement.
{"formula": "Cu2HgSiTeS3", "space_group": "Cm", "property": "spin–orbit splittings at the band edges", "method": {"name": "r²SCAN with spin–orbit coupling", "program": "dft", "known_error": "In our tests on 11 semiconductors with no atom heavier than tellurium, r²SCAN's split-off energies were typically 5% under the measured ones (in Carrier and Wei, arXiv:cond-mat/0403409), while its gaps are usually too narrow, and its spin splittings have had only one test against measurement (Sakano et al., arXiv:1205.3005)."}, "notes": ["The bands, and so the gap, were made self-consistent with spin–orbit coupling, with no atom moved.", "Coordinates of k are in the reciprocal axes of the conventional cell.", "The remaining notes are on the crystal's structure and ground state.", "The ground state's two gaps alone don't show whether spin–orbit coupling has inverted the bands.", "r²SCAN puts Cu's and Ag's filled d levels too high, so such a compound's gap is typically 0.6 to 1.1 eV too narrow, and can close."], "caution": "Some of these results are doubtful; see the notes after them.", "structure": {"cell": {"a": 8.026, "b": 7.975, "c": 6.559, "beta": 125.86}, "sites": [["Cu", "4b", 0, 0.2242, 0], ["Hg", "2a", 0.4974, 0, 0.4831], ["Si", "2a", 0.9566, 0, 0.454], ["Te", "2a", 0.341, 0, 0.7563], ["S", "2a", 0.8876, 0, 0.7272], ["S", "4b", 0.348, 0.2834, 0.2122]], "relaxed_in": "r²SCAN", "starting_structure": "a calculated one from the Open Quantum Materials Database"}, "values": {"r²SCAN_gap_without_the_coupling_eV": 0.52, "r²SCAN_gap_with_the_coupling_eV": 0.52, "valence_top_at": "near k = (0.71, 0, −0.17)", "conduction_bottom_at": "near k = (0.01, 0.01, 0)", "valence_spin_splitting_meV": 4, "conduction_spin_splitting_meV": 15, "conduction_spin_splitting_coefficient_α_eV_Å": 0.69}, "ground_state": {"method": "r²SCAN", "program": "dft", "energy_above_hull_meV_per_atom": 91, "magnetic_order": "none"}, "notes_on_the_results": {"notes": ["r²SCAN's gap with the coupling, 0.52 eV, is well under HSE06's with spin–orbit coupling, 1.21, which can make the spin splittings many times too large.", "Without the coupling, neither edge is a threefold level that lies clear of the other bands, so no split-off energy is given.", "Spins at the valence edge: the band's two branches lie 3.7 meV apart. The edge is a valley away from the k-points at which time reversal makes them meet, so it has no linear coefficient. Of such points the band comes nearest to the edge at the zone-boundary point k = (1, 0, −0.5), 7.3 meV lower, near which its branches part by 2αk, with α of 0.28 eV Å along [0 1 0], 0.10 along [1 0 −1], and next to nothing at right angles to both.", "Spins at the conduction edge: the band's two branches lie 15 meV apart. The edge lies 0.013 Å⁻¹ from Γ, where time reversal makes them meet, and 3.1 meV lower than the band there. Near Γ they part by 2αk, with a linear coefficient α of 0.69 eV Å along [2 0 1], 0.42 along [0 1 0], and next to nothing at right angles to both. The spins circle round the point at right angles to k, in Rashba's pattern. Their component along any one axis makes up at most 73% of their squared length, with each direction of k weighted by its splitting squared. By the same measure, Rashba's pattern makes up 94%."]}, "run_times": {"this_property": ["r²SCAN+SOC single point with band energies (8 atoms, 80 k-points, with a search for the band edges over many further k-points): 29 s on 16 vCPUs (AMD EPYC)."]}}